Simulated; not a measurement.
{"what": "The least recoil energy that knocks Zn off a surface, as in sputtering and in the ion step of plasma atomic layer etching", "surface": "bare amorphous InGaZnO₄", "kick": "It's given to the Zn atom, along the outward normal.", "series": "Other records change the material, its ending, the modifier, its coverage, the kicked atoms or the angle.", "method": "Born–Oppenheimer molecular dynamics in plane-wave PAW DFT, with r²SCAN in VASP, a cutoff of 400 eV and no dipole correction. It has Γ alone, Gaussian smearing of 0.08 eV, whose free energy it follows, and the PAW files Ga_d, H, In_d, O and Zn.", "search": "The kicked atoms are given one common velocity, and the rest start still, at 0 K. Velocity Verlet moves them on VASP's forces, with no thermostat and a time step that keeps each move under about 0.1 Å. As bonds stretch, the electrons are solved again from spin-polarised starts, and a lower state is taken. A trial near the threshold then goes back to about where that state became the lower. The energy that it still gains is added to the outward motion of the kicked atoms and their ligands. A trial ends once the leading atom has turned back, or has come clear, with whatever it carries, by 2.5 Å more than the covalent radii's sum and at least 4 Å, or by 0.8 Å less once it's over the whole slab and pulled by under 0.2 eV/Å. One that does neither in 1.6 ps or 700 steps, or that nears the slab's next image, counts as not leaving. One that is clear counts as leaving if it has energy to spare. That is its kinetic energy along the normal, less the binding that remains and the numerical drift of the total energy, of which a hot molecule, or one with atoms that weren't kicked, is charged only its rise's share. The binding comes from the slab and the fragment calculated apart, each neutral and as it stands. Kicks are tried until one that takes it off and one that doesn't lie within 6%. That assumes that a stronger kick never does less, which can fail where the atom runs into others or can take them with it. Where that seemed likely, a weaker kick was tried too.", "limits": "This is one site and one direction, and counts only the first flight. What leaves is taken to be neutral, and the electrons stay in their lowest state that was found. Their total spin is free to change, which a real flight may be too quick for, and would then cost more. There are no vibrations, which would spread the threshold, and no spin–orbit coupling, which would lower it for a heavy open-shell atom. It isn't the ion energy at which sputtering begins, since an ion passes on only part of its energy, and that has to be turned outwards.", "check_against_measurements": "Three thresholds in r²SCAN were checked against electron-beam damage. A threshold's largest part is the energy to free an atom, which was checked by 24 elements' cohesive energies, without zero-point or spin–orbit terms. In r²SCAN those are a mean of 0.36 eV (6%) off, and the differences between elements 0.51 eV (25%), of which 94% have the right sign. The three thresholds meet the marks that were set beforehand, and those differences miss theirs, of 20%. Neither check has a surface of this sort, so it's unchecked.", "slab": "Ga₁₂In₁₂Zn₁₂H₆O₅₁, over 116 Å². The slab was cut from a glass that the learned potential PET-MAD-S 1.6 quenched from the melt, and that r²SCAN+rVV10 relaxed to zero stress. Its lower part is held, and carries three split water molecules. That potential placed the water, and annealed the slab, and r²SCAN+rVV10 then chose among several forms. This is one patch of 1.2 nm² of one glass, whose sites differ from each other and from other patches'. Its lattice is r²SCAN+rVV10's, from our DFT code. Its free atoms were relaxed in r²SCAN in VASP, to a largest force of 0.04 eV/Å.", "threshold_in_r²SCAN": {"eV": 11.3, "between_eV": [11.22, 11.84], "found": "where the spare energy vanishes, by interpolation", "the_Zn_leaves_just_above_it_as": "Zn", "ratio_to_the_frozen_removal_energy": 1.62}, "the_kicked_atoms": {"about": "In r²SCAN, before the kick. Bonds are judged by distance, up to 1.25 times the covalent radii's sum, but none is counted between a compound's cations, and only one for an H on a non-metal. Bader's charges scatter by about 0.1 e between like atoms.", "kicked_mass_Da": 65.4, "depth_of_the_Zn_under_the_highest_atom_Å": 1.55, "bonds_to_the_rest_Å": {"Zn–O": [1.83, 1.84, 2.08]}, "Bader_charges_e": {"the_kicked_Zn": 1.25, "mean_of_the_atoms_that_hold_it": {"O": -1.24}}, "the_slab's_gap_on_these_k_points_eV": 2.02}, "frozen_removal_energy": {"about": "The energy to take the kicked atoms far away with every atom frozen, theirs and the slab's, as single points on the r²SCAN structure. The slab and the free atoms are each neutral, and each the lowest that a few starting spins led to. The other methods start from r²SCAN's electronic states, and only rVV10 has long-range dispersion. Nothing relaxes, so it's more than a desorption energy.", "eV": {"r²SCAN": 6.97, "r²SCAN+rVV10": 7.17, "PBEsol": 6.81, "RPBE": 5.42, "HSE06": 6.95}, "the_methods": "agree that it costs energy", "spread_eV": 1.74, "spread_%_of_r²SCAN's": 25.0, "moments_in_r²SCAN_μB": {"free Zn": 0, "the slab that is left": 2.0}}, "trials_in_r²SCAN": [{"kick_eV": 10.06, "outcome": "the Zn turned back", "after_fs": 204, "steps_calculated": 87, "highest_rise_Å": 3.68, "gained_by_changes_of_spin_state_eV": 0.06, "drift_of_the_total_energy_%_of_the_kick": 2.2}, {"kick_eV": 11.22, "outcome": "Zn comes clear, but would fall back", "after_fs": 207, "steps_calculated": 88, "highest_rise_Å": 4.9, "kinetic_energy_along_the_normal_eV": 0.22, "binding_that_remains_eV": 0.23, "spare_eV": -0.14, "gained_by_changes_of_spin_state_eV": 0.06, "drift_of_the_total_energy_%_of_the_kick": 1.2}, {"kick_eV": 11.84, "outcome": "Zn leaves", "after_fs": 138, "steps_calculated": 58, "highest_rise_Å": 4.73, "kinetic_energy_along_the_normal_eV": 1.49, "binding_that_remains_eV": 0.23, "spare_eV": 1.18, "gained_by_changes_of_spin_state_eV": 0.04, "drift_of_the_total_energy_%_of_the_kick": 0.7}, {"kick_eV": 12.58, "outcome": "Zn leaves", "after_fs": 126, "steps_calculated": 58, "highest_rise_Å": 4.94, "kinetic_energy_along_the_normal_eV": 2.73, "binding_that_remains_eV": 0.18, "spare_eV": 2.42, "gained_by_changes_of_spin_state_eV": 0.04, "drift_of_the_total_energy_%_of_the_kick": 1.1}], "the_slowest_flight_that_left": {"about": "In r²SCAN, after the kick of 11.84 eV. The rise, the kinetic energy and the pull are along the normal, for the centre of mass of the kicked atoms with any ligands that hung on them, less any that have broken away. Their moment is that within the PAW spheres, which hold only part of it.", "columns": ["fs", "rise_Å", "kinetic_energy_eV", "the_cell's_potential_energy_eV", "pull_back_eV_per_Å", "moment_μB"], "rows": [[8.98, 0.53, 11.17, 0.61, 2.27, 0.0], [18.62, 1.06, 9.67, 1.83, 3.34, 0.0], [27.28, 1.5, 8.03, 3.09, 3.96, 0.0], [38.97, 2.03, 5.91, 4.8, 3.67, 0.18], [52.67, 2.56, 4.3, 6.52, 2.66, 0.33], [68.83, 3.09, 3.01, 7.38, 2.21, 0.38], [83.82, 3.5, 2.28, 8.04, 1.2, 0.28], [104.82, 4.01, 1.82, 8.39, 0.71, 0.22], [128.82, 4.54, 1.54, 8.92, 0.32, 0.15]], "hardest_pull_eV_per_Å": 4.36, "at_a_rise_of_Å": 1.94, "as_Zn_comes_clear": {"angle_from_the_normal_deg": 9, "kinetic_energy_of_its_sideways_motion_eV": 0.04, "kinetic_energy_of_the_slab_eV": 1.65, "largest_move_of_an_atom_of_the_slab_Å": 1.8}}, "least_energy_of_a_particle_that_could_give_the_kick": {"about": "By the kinematics of one elastic head-on collision, from the r²SCAN threshold. They hold only for one direct hit from behind the atom, as by an electron that has crossed a thin foil, and aren't thresholds for a plasma's ions.", "an_ion_eV": {"He": 51.9, "Ne": 15.7, "Ar": 12.0, "Kr": 11.5, "Xe": 12.7}, "an_electron_keV": 267.0}, "tests_of_the_method": {"The frozen removal energy in r²SCAN on a shifted 2×2 mesh": {"eV": 7.0, "difference_eV": 0.03, "difference_%": 0.5}}, "structure": {"about": "In Å, with atoms counted from 0.", "cell": [[10.829, 0.0, 0.0], [0.318, 10.751, 0.0], [0.0, 0.0, 25.4]], "symbols": ["O", "O", "Zn", "Zn", "O", "In", "In", "O", "O", "O", "Zn", "O", "O", "In", "Ga", "Ga", "O", "O", "O", "O", "O", "Zn", "O", "In", "In", "O", "O", "O", "O", "In", "In", "O", "In", "Zn", "O", "Ga", "O", "Zn", "In", "O", "O", "O", "O", "Zn", "Ga", "O", "O", "Zn", "O", "O", "Ga", "O", "O", "O", "O", "O", "Ga", "Ga", "In", "Zn", "O", "Zn", "In", "In", "Ga", "O", "O", "O", "O", "Ga", "O", "O", "Zn", "O", "Zn", "O", "O", "O", "O", "O", "Ga", "O", "Ga", "Ga", "O", "H", "H", "O", "H", "H", "O", "H", "H"], "positions": [[8.868, 9.608, 3.05], [4.489, 2.702, 5.114], [3.717, 7.121, 3.902], [6.086, 3.032, 4.03], [6.423, 4.947, 3.963], [3.377, 4.463, 5.578], [2.622, 1.39, 5.402], [1.716, 3.176, 5.243], [3.888, 10.652, 4.162], [0.259, 7.92, 5.051], [0.766, 6.134, 4.088], [2.601, 5.678, 4.016], [10.501, 5.272, 5.447], [7.698, 0.346, 4.124], [4.83, 9.322, 5.173], [9.493, 8.29, 4.071], [5.386, 7.717, 4.442], [3.435, 8.628, 6.243], [8.09, 4.944, 6.619], [6.345, 10.305, 5.376], [8.415, 7.617, 5.45], [1.709, 9.127, 5.236], [9.246, 10.39, 5.787], [6.727, 6.307, 5.645], [10.23, 7.105, 6.838], [7.258, 2.042, 5.269], [2.184, 5.177, 7.183], [3.678, 0.929, 7.12], [9.913, 2.411, 6.734], [0.573, 3.853, 6.89], [2.353, 5.377, 9.242], [4.987, 5.459, 6.582], [7.68, 9.351, 6.783], [4.381, 7.154, 7.381], [0.994, 0.127, 5.881], [10.218, 0.599, 6.681], [0.605, 8.418, 7.993], [8.079, 2.971, 6.749], [5.629, 1.426, 6.6], [3.227, 7.307, 8.928], [10.423, 5.516, 8.2], [7.139, 5.666, 9.182], [6.286, 7.765, 7.385], [2.419, 8.978, 7.968], [10.213, 9.255, 9.095], [8.82, 8.297, 8.209], [6.571, 0.066, 8.022], [5.667, 4.56, 8.291], [2.871, 10.26, 9.295], [1.509, 2.48, 8.445], [2.933, 1.27, 8.798], [9.993, 0.3, 8.551], [4.251, 4.563, 9.631], [4.348, 1.684, 9.922], [6.467, 2.804, 7.964], [9.024, 3.418, 9.353], [8.679, 4.986, 8.438], [7.128, 7.528, 9.142], [6.395, 1.183, 9.69], [3.886, 8.468, 10.378], [2.53, 8.754, 11.713], [8.999, 0.112, 11.469], [1.952, 3.082, 12.296], [10.669, 2.054, 9.671], [4.692, 3.285, 10.893], [7.374, 7.853, 13.058], [8.347, 7.836, 10.608], [1.37, 1.511, 11.069], [10.443, 6.866, 12.542], [8.276, 3.39, 11.089], [7.439, 10.633, 11.275], [1.21, 4.72, 10.862], [0.839, 8.062, 11.892], [9.392, 1.944, 11.438], [1.897, 10.417, 11.009], [3.907, 3.329, 12.493], [6.535, 2.89, 10.972], [5.778, 8.382, 10.267], [8.85, 4.954, 11.903], [10.682, 9.592, 10.897], [8.582, 6.817, 12.161], [0.502, 3.872, 13.44], [7.004, 8.871, 11.581], [10.748, 5.05, 12.229], [10.09, 6.826, 2.95], [9.985, 6.903, 2.0], [9.552, 5.044, 5.396], [6.706, 1.677, 2.732], [6.159, 1.301, 2.038], [6.772, 5.285, 3.134], [2.513, 8.651, 3.381], [1.832, 8.44, 2.737], [3.297, 10.146, 3.561]], "held_atoms": [0, 1, 2, 3, 4, 5, 6, 7, 8, 9, 10, 11, 12, 13, 14, 15, 16, 17, 18, 19, 20, 21, 22, 23, 24, 25, 26, 27, 28, 29, 31, 32, 33, 34, 35, 37, 38, 42, 43, 54, 84, 85, 86, 87, 88, 89, 90, 91, 92], "kicked_atoms": [72], "direction_of_the_kick": [0, 0, 1], "moves_of_over_0.2_Å_by_the_end_of_the_trial_at_11.84_eV": {"O 48": [-0.14, -0.21, 0.25], "Ga 50": [-0.06, -0.2, 0.22], "Zn 59": [0.14, 0.18, -0.35], "O 60": [-0.41, 0.9, 1.5], "O 65": [-0.02, 0.17, 0.19], "O 66": [-0.05, -0.12, 0.16], "O 67": [-0.02, -0.24, 0.02], "O 68": [0.07, 0.04, 0.58], "Ga 69": [0.14, 0.19, 0.01], "O 71": [0.14, 0.14, 0.21], "Zn 72": [0.45, -0.15, 4.73], "Zn 74": [-0.54, -0.3, 0.56], "O 78": [0.22, 0.18, 0.04], "Ga 80": [0.16, 0.21, 0.32], "Ga 83": [0.17, 0.24, 0.3]}}, "run_times": ["r²SCAN relaxation in VASP (93 atoms): 1,812 s on 16 vCPUs (AMD EPYC).", "single point in VASP (r²SCAN), 7 runs (92 to 93 atoms): 231 to 4,252 s each on 16 vCPUs (AMD EPYC, Intel Xeon).", "single points of a free atom or molecule in VASP, in several spin states (r²SCAN) (1 atoms): 25 s on 16 vCPUs (AMD EPYC).", "a leg of a r²SCAN trajectory in VASP, 24 runs (93 atoms): 2,157 to 9,091 s each on 16 vCPUs (AMD EPYC, Intel Xeon).", "single points in VASP (r²SCAN, r²SCAN+rVV10, PBEsol, RPBE), 2 runs (92 to 93 atoms): 312 to 1,839 s each on 16 vCPUs (AMD EPYC).", "single points of a free atom or molecule in VASP, in several spin states (r²SCAN, r²SCAN+rVV10, PBEsol, RPBE) (1 atoms): 69 s on 16 vCPUs (AMD EPYC).", "r²SCAN single point in VASP, with Bader's charges by critic2 (93 atoms): 211 s on 16 vCPUs (AMD EPYC).", "single points in VASP (r²SCAN, HSE06), 2 runs (92 to 93 atoms): 1,097 to 4,335 s each on 16 vCPUs (AMD EPYC, Intel Xeon).", "single points of a free atom or molecule in VASP, in several spin states (r²SCAN, HSE06) (1 atoms): 53 s on 16 vCPUs (AMD EPYC)."]}